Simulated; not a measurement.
{"formula": "SmCuO2", "space_group": "R-3m", "property": "large polarons", "method": {"name": "r²SCAN, by Fröhlich's model and Feynman's solution of it, from the band masses, the Born charges and the vibrations at Γ", "program": "our DFT code", "known_error": "In our tests on six simple semiconductors and halides, the electrons' coupling lay within 20% of the value that follows from measurements in five (listed by Devreese, arXiv:cond-mat/0004497) and was half of it in CuCl (whose measured phonon we took from memory), and holes, edges of d or f bands and compounds of Pb, Bi or Po weren't tested; none of those tests used our PAW files with 4f in the core."}, "notes": ["With 4f held in the core, the band edges are those of the other electrons, and the real crystal may have a 4f level between them.", "Masses are in electron masses, at the polar phonons' energy from each band edge, and α is the Fröhlich coupling. The model leaves out short-range forces, which can trap a carrier whatever its α.", "Here k is in the reciprocal vectors of the cell that is given.", "The remaining notes are on the crystal's structure and ground state.", "Sm is calculated as trivalent, with its 4f electrons held in the core, so their moment and levels are left out. Its PAW file is pslibrary's, regenerated with an added f projector that was set by agreement with VASP.", "r²SCAN binds monovalent Cu in oxides too weakly against divalent Cu and the metal, by about 0.1 eV for each Cu atom in our test against measurement. So it makes Cu₂O unstable against CuO and Cu, though the real one is stable. Sm's empty 4f level may really lie below the conduction band, and narrow the gap.", "r²SCAN puts Cu's and Ag's filled d levels too high, so such a compound's gap is typically 0.8 to 1.5 eV too narrow, and can close."], "structure": {"cell": {"a": 3.664, "c": 17.006}, "sites": [["Sm", "3a", 0, 0, 0], ["Cu", "3b", 0, 0, 0.5], ["O", "6c", 0, 0, 0.3941]], "relaxed_in": "r²SCAN", "starting_structure": "a measured one from the Crystallography Open Database"}, "values": {"electron_frohlich_coupling": 1.79, "electron_polaron_binding_meV": 88, "electron_polaron_mass_m_e": 0.92, "hole_frohlich_coupling": null, "hole_polaron_binding_meV": null, "hole_polaron_mass_m_e": null, "mean_longitudinal_polar_phonon_meV": 48}, "ground_state": {"method": "r²SCAN", "program": "our DFT code", "energy_above_hull_meV_per_atom": 35, "magnetic_order_without_4f_moments": "none"}, "notes_on_the_results": {"notes": ["ε∞ is 4.66 and ε₀ is 11.3, and 1/ε∞ − 1/ε₀, as a mean over directions, is 0.125. The longitudinal polar modes that screen most lie between 26 and 84 meV. One mean stands for them only roughly.", "Electrons, at the zone-boundary point k = (0.5, 0, 0.5): the conductivity mass is 0.63, and α uses ⟨√m⟩² = 0.69. Summed over the polar modes, α is 1.79, and with a mean phonon of 48 meV the length √(ħ/2mω) is 10.8 Å. The polaron is bound by 87.8 meV, and its mass is 0.92. With the band's anisotropy, the coupling is taken to add to the polaron's mass as α = 2.00 would in a round band. By direction and band, the masses run from about 0.36 to 1.3 or more, so one mass stands for them only roughly.", "Holes, at the zone-boundary point k = (0, 0, 1.5): the conductivity mass is 1.8, and α uses ⟨√m⟩² = 2.0, over 2 bands. Summed over the polar modes, α is 3.07, and with a mean phonon of 48 meV the length √(ħ/2mω) is 6.3 Å. The polaron is bound by 153 meV, and its mass is 4.2. With the band's anisotropy, the coupling is taken to add to the polaron's mass as α = 3.71 would in a round band. The bands' mixing, which is left out, would make the polaron heavier. By direction and band, the masses run from about 0.80 to 6.3 or more, so one mass stands for them only roughly. None of these numbers for the holes counts as a value, since in r²SCAN another valley at a point near k = (0.37, 0.27, 0.5), or a flat stretch of the band, lies within 0.05 eV of their edge, and the model leaves that out."]}, "run_times": {"this_property": ["Our DFT code, r²SCAN DFPT Γ-point phonons, permittivity and Born charges with their ground state (4 atoms, 256 k-points, 256-point k-mesh for the field's response in a reduced basis, 1,176-point k-mesh for the sum of the electric susceptibility): 85 s on 4 vCPUs (AMD EPYC 9R45).", "Our DFT code, r²SCAN single point with band energies, 5 runs (4 atoms, 196 k-points): from 7 s (bands at 56 k-points) to 8 s (bands at 60 k-points) on 4 vCPUs (AMD EPYC), summing to 37 s.", "Together these used 8.1 vCPU-minutes."]}}